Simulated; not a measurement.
{"formula": "Li3HoSb2", "space_group": "P-3m1", "property": "point defect", "of": {"defect": "Fe on Li's site", "site": ["Li", "2d", "1/3", "2/3", 0.1478]}, "method": {"name": "HSE06 supercell at one k-point, with the atoms held where r²SCAN left them after a search in PBEsol, and corrected for its size", "program": "VASP 6.6.1, with our DFT code for the band gap and the permittivities, and pydefect 0.10.1 for the correction", "known_error": "Twelve levels of V to Ni in five semiconductors, none an oxide or halide, lay 0.2 eV too near the valence band on average and up to 0.75; those tests had no host whose gap r²SCAN closes."}, "notes": ["Charges from +3 to −1 were calculated, in a supercell of 54 atoms whose images lie 10.6 Å apart. There, at one mean-value k-point, away from Γ, VASP relaxed 28 defect structures with PBEsol, and then, with r²SCAN, the best at each charge that the defect held. A relaxation stops, often at its first step in the second functional, once it is predicted to gain under 4 meV more in the first or 8 meV in the second, and that gain is counted. One that runs out of steps may have up to 50 meV left. The size correction (after Kumagai and Oba) uses a static permittivity of 24 to 27 by axis, from our DFT code's perturbation theory with r²SCAN. That functional gives this crystal next to no gap, so the permittivity is a rough one, from a coarse k-mesh that avoids the points of high symmetry. Of two sites it is on the one that is lowest at a charge of +1, by 0.80 eV in PBEsol. Its other charges were started only there, and on another site its levels may differ.", "Where Fe has a partly filled d or f shell, its levels are less sure, since its structures and spins come from semilocal functionals, and a hybrid too can misplace such a shell.", "Only the nearest neighbours are listed, so longer bonds may be left out.", "The remaining notes are on the crystal's structure and ground state.", "Ho is calculated as trivalent, with its 4f electrons held in the core, so their moment and levels are left out. Its PAW file is pslibrary's, regenerated with an added f projector that was set by agreement with VASP.", "The ground state's values with spin–orbit coupling are our DFT code's without it, plus the changes that VASP finds in r²SCAN, since our DFT code can't add it with our PAW files that hold 4f electrons in the core."], "caution": "Some of these results are doubtful; see the notes after them.", "structure": {"cell": {"a": 4.519, "c": 7.15}, "sites": [["Li", "1a", 0, 0, 0], ["Li", "2d", "1/3", "2/3", 0.1478], ["Ho", "1b", 0, 0, 0.5], ["Sb", "2d", "1/3", "2/3", 0.7469]], "relaxed_in": "r²SCAN", "starting_structure": "a calculated one from the Materials Project"}, "values": {"host_band_gap_eV": 0.14, "stable_charges": [0], "transition_levels": []}, "ground_state": {"method": "r²SCAN", "program": "our DFT code", "energy_above_hull_meV_per_atom": 0, "magnetic_order_without_4f_moments": "none"}, "notes_on_the_results": {"notes": ["VASP then ran HSE06 on four of the defect's structures and on the perfect cell, with the atoms held. Those are the states that were stable in r²SCAN or might become so, with any other spin that lay lowest in PBEsol but that neither of the two could hold, and the hybrid hasn't tested any other charge. The valence-band top is the perfect cell's highest level, moved by r²SCAN's step from its k-point to the true top, and the gap of 0.1 eV is HSE06's by our DFT code. Spin–orbit coupling is left out, and may narrow that gap by up to a few tenths of an eV. The 4f electrons of Ho are held in the core, so any band edge, level or trapping that they would bring is left out.", "The defect is neutral at every Fermi level, with no level found in the gap. No positive state was found to be stable in the gap (though the crossing (+1/0) lies only 0.01 eV inside the valence band). No negative state was found to be stable in the gap.", "Counting from the valence-band top, the study from r²SCAN's energies, in the same gap, has no level in the gap.", "At a charge of 0, with three unpaired electrons and 96% of the atoms' spin on one Fe, it has 4 Sb at 2.67 to 2.81 Å and 3 Li at 2.73 to 2.85 Å, where Li had 4 Sb at 2.72 to 2.87 Å and 3 Li at 2.81 Å.", "In HSE06 some of the charge is in a band at a charge of +3 and +2, so those are left out.", "In r²SCAN the crystal's bands meet or nearly do, so its step to the valence-band top is rough.", "The remaining notes are on the crystal's structure and ground state.", "The ground state's bands, in r²SCAN, touch or overlap only slightly, and that functional can close a real gap."]}, "run_times": {"this_property": ["Our DFT code, r²SCAN single point, 2 runs (6 atoms): 8 s (100 k-points) and 14 s (384 k-points) on 4 vCPUs (Intel Xeon).", "Our DFT code, HSE06 single point with band energies (6 atoms, 144 k-points, bands at 3 k-points): 39 s on 16 vCPUs (Intel Xeon).", "Our DFT code, r²SCAN single point with band energies (6 atoms, 196 k-points, bands at 4 k-points): 10 s on 4 vCPUs (Intel Xeon).", "Our DFT code, r²SCAN DFPT permittivity and Born charges with their ground state (6 atoms, 75 k-points): 3.1 min on 4 vCPUs (Intel Xeon).", "Our DFT code, r²SCAN DFPT Γ-point phonons with their ground state (6 atoms, 75 k-points): 7.6 min on 4 vCPUs (Intel Xeon).", "pydefect, finite-size charge corrections, 32 runs: 2 to 3 s each on 4 vCPUs, summing to 69 s.", "Its runs, timed or not, include those on the perfect crystal, and the semilocal search for the defect's structures."]}}